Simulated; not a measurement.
{"formula": "C26H40FeN2O2", "space_group": "P-1", "property": "Bader charges", "method": {"name": "r²SCAN+rVV10, with Bader's analysis of the density", "program": "our DFT code", "known_error": "In our tests on over 100 crystals, our DFT code's and VASP's mean charges of an element differed by 0.01 e in the median, and by about 0.3 e at most, in perchlorates, where our DFT code's match a calculation with all the electrons."}, "notes": ["Sites are numbered by element in the order of the structure's list, and are given only where an element's atoms differ by 0.05 e or more.", "A Bader charge is not an oxidation state: in a salt it's usually smaller, and in an alloy it also counts how the atoms share the space.", "Our own script averages the atoms' charges, and gives any maximum of the density on a bond between two like atoms of a non-metal or metalloid to those atoms.", "The remaining notes are on the crystal's structure and ground state.", "In a crystal of molecules, the gap in r²SCAN+rVV10 was typically 35 to 45% narrower than by G₀W₀ in our tests."], "structure": {"cell": {"a": 5.89, "b": 7.845, "c": 12.188, "alpha": 100.1, "beta": 93.34, "gamma": 94.69}, "sites": [["N", "2i", 0.3978, 0.1942, 0.5697], ["H", "2i", 0.0529, 0.597, 0.7202], ["H", "2i", 0.0729, 0.5705, 0.8617], ["H", "2i", 0.0477, 0.2196, 0.5331], ["H", "2i", 0.1126, 0.575, 0.2381], ["H", "2i", 0.1088, 0.0461, 0.6032], ["H", "2i", 0.1428, 0.2634, 0.6761], ["H", "2i", 0.2302, 0.213, 0.8722], ["H", "2i", 0.2114, 0.8677, 0.8054], ["H", "2i", 0.1745, 0.178, 0.3693], ["H", "2i", 0.184, 0.709, 0.0593], ["H", "2i", 0.2025, 0.3967, 0.4346], ["H", "2i", 0.2655, 0.4015, 0.0249], ["H", "2i", 0.277, 0.8574, 0.3769], ["H", "2i", 0.4557, 0.0079, 0.085], ["H", "2i", 0.4657, 0.5197, 0.1304], ["H", "2i", 0.4355, 0.753, 0.2692], ["H", "2i", 0.4874, 0.4748, 0.3139], ["H", "2i", 0.4553, 0.7405, 0.7281], ["H", "2i", 0.5071, 0.3042, 0.0691], ["H", "2i", 0.5081, 0.9751, 0.3258], ["Fe", "1a", 0, 0, 0], ["C", "2i", 0.0447, 0.4393, 0.2125], ["C", "2i", 0.0818, 0.1223, 0.8716], ["C", "2i", 0.0722, 0.9389, 0.8363], ["C", "2i", 0.1366, 0.837, 0.0925], ["C", "2i", 0.1513, 0.1365, 0.1502], ["C", "2i", 0.161, 0.1804, 0.5956], ["C", "2i", 0.2411, 0.3256, 0.1873], ["C", "2i", 0.2799, -0.0038, 0.1058], ["C", "2i", 0.2984, 0.2922, 0.3943], ["C", "2i", 0.3778, 0.391, 0.0973], ["C", "2i", 0.4064, 0.3414, 0.2926], ["C", "2i", 0.4458, 0.8502, 0.3462], ["C", "2i", 0.4765, 0.253, 0.4795], ["O", "2i", 0.3172, 0.7294, 0.5341]], "relaxed_in": "r²SCAN+rVV10", "starting_structure": "a measured one from the Crystallography Open Database"}, "values": {"mean_charges_e": {"N": -1.29, "H": 0.03, "Fe": 0.82, "C": 0.12, "O": -1.25}, "charges_of_unlike_sites_e": {"H1": 0.03, "H2": -0.01, "H3": 0.09, "H4": 0.01, "H5": 0.03, "H6": 0.02, "H7": 0.06, "H8": 0.06, "H9": 0.03, "H10": 0.06, "H11": 0.06, "H12": 0.0, "H13": 0.07, "H14": 0.07, "H15": -0.01, "H16": 0.01, "H17": 0.01, "H18": 0.0, "H19": 0.0, "H20": 0.04, "C1": -0.03, "C2": -0.15, "C3": -0.16, "C4": -0.15, "C5": -0.12, "C6": 0.33, "C7": 0.11, "C8": -0.17, "C9": -0.02, "C10": -0.01, "C11": 0.03, "C12": 0.35, "C13": 1.49}, "mean_basin_volumes_Å3": {"N": 11.1, "H": 6.3, "Fe": 10.3, "C": 8.7, "O": 18.6}}, "ground_state": {"method": "r²SCAN+rVV10", "program": "our DFT code", "energy_above_hull_meV_per_atom": 119, "magnetic_order": "none"}, "notes_on_the_results": {"notes": ["The remaining notes are on the crystal's structure and ground state.", "Its volume ends 7% smaller than in the measured structure from which it began. The calculation leaves out thermal and zero-point expansion."]}, "run_times": {"this_property": ["Our DFT code, r²SCAN+rVV10 single point with Bader charges (71 atoms, 80 k-points): 31 s on 16 vCPUs (AMD EPYC)."]}}